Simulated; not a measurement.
{"formula": "V5Mn4Ir", "space_group": "P4/mmm", "property": "optical response and colour of a metal", "method": {"name": "r²SCAN", "program": "dft", "known_error": "In our tests on 21 metals, its reflectance near 633 nm missed the measured one by 4 percentage points in the median, but by 19 to 28 in copper, TiN and AuAl₂, and in an earlier test by 38 in VN."}, "notes": ["The spectrum is that of independent particles, without local fields or spin–orbit coupling. The free electrons' damping isn't calculated, but taken as 0.1 eV. The transitions between bands are smeared by 0.1 eV, and their lifetimes, which would smooth peaks and dips, are left out.", "A reflectance is a flat surface's at normal incidence, and the colour is that of its mirror reflection in daylight. They and ε are means over polarisations. The film is free-standing and has that mean ε, and the sunlight is AM1.5G. The sphere is far smaller than the wavelength, and a value for a range is a mean over photon energy. The dip is the lowest clear local minimum from 390 to 750 nm, and its place is only rough.", "These are the figures of the magnetic order that is given, and can change much with that order. The plasma energy and colour can be far off if the moments are false.", "The lowest plasmon is taken as the first energy at which ε₁ rises through zero with an ε₂ under 2, or under 5 if that zero is sharp. The strongest peak of energy loss can lie far higher. Over 8 eV ε₁ often grazes zero, so the plasmon can be many eV wide, and another zero could have counted. Its energy hasn't been tested against measurement.", "The remaining notes are on the crystal's structure and ground state.", "r²SCAN can give a metal moments that are too large, or that the real one lacks, and can choose the wrong order.", "r²SCAN's large moments on V made several metals' volumes over 5% too large in our tests."], "structure": {"cell": {"a": 2.97, "c": 15.245}, "sites": [["V", "1a", 0, 0, 0], ["V", "2g", 0, 0, 0.1977], ["V", "2g", 0, 0, 0.3943], ["Mn", "2h", 0.5, 0.5, 0.0985], ["Mn", "2h", 0.5, 0.5, 0.2949], ["Ir", "1d", 0.5, 0.5, 0.5]], "relaxed_in": "r²SCAN", "starting_structure": "a calculated one from the Alexandria database"}, "values": {"unscreened_plasma_energy_of_free_electrons_eV": 4.07, "least_unscreened_plasma_energy_over_polarisations_eV": 3.82, "polarisation_of_plasmon_and_onset": "along c", "lowest_plasmon_eV": 14.77, "interband_onset_eV": null, "reflectance_percent": {"450 nm": 49, "550 nm": 49, "633 nm": 53, "650 nm": 54}, "permittivity_at_633_nm": {"ε1": 2.4, "ε2": 21}, "dip_in_reflectance": {"wavelength_nm": 460, "reflectance_percent": 49}, "interband_ε2": {"0.5 eV": 71, "0.75 eV": 41, "1 eV": 27, "1.25 eV": 25, "1.5 eV": 25, "2 eV": 20, "3 eV": 22, "5 eV": 11}, "colour_CIELAB": {"L*": 76, "a*": 2, "b*": 1, "C*": 2}, "sunlight_absorbed_by_an_opaque_piece_percent": 43, "daylight_through_a_10_nm_film_percent": 23, "width_of_hyperbolic_range_eV": 0.0, "absorption_of_a_small_sphere_in_water_um2_per_um3": {"400 to 700 nm": 11, "700 to 1350 nm": 5.1}, "mean_interband_ε2_from_800_to_2500_nm": 34}, "ground_state": {"method": "r²SCAN", "program": "dft", "energy_above_hull_meV_per_atom": 61, "magnetic_order": "ferrimagnetic"}, "notes_on_the_results": {"notes": ["The free electrons' plasma energy is 4.07 eV (3.8 across c and 4.5 along c). The plasmon is given for light polarised along c, where the crystal conducts best. That polarisation's ε₁ first rises through zero at 1.29 eV, but with an ε₂ of 20 that is too damped to count as a plasmon. The lowest zero that is sharp, or has little loss, is the plasmon at 14.77 eV.", "Up to 8 eV, the mean ε₂ of the transitions between bands has a local peak of 24 at 3.2 eV. For light polarised along c, the ε₂ of the transitions between bands is already over 1 at 0.3 eV, the lowest energy that is looked at, so no onset is given. A clear window, in which it stays under 1 just above the plasmon, is looked for only where the plasmon lies under 5 eV.", "At 633 nm, depending on the polarisation, it reflects 53% across c and 51% along c, a contrast of 3 points by the unrounded values.", "The absorption of a small sphere of it in water has no strong, clear peak between 0.5 and 5 eV, but rises to 45 μm² per μm³ by 5 eV. The sphere's plasmon needs ε₁ near −3.5 and a small ε₂.", "From 1.05 eV to 1.28 eV, ε₁ is negative for one polarisation and positive for another, and that is the widest of several such stretches. But to count as hyperbolic it has to be larger in size than ε₂ in both, and no such range is 0.05 eV wide. Within that stretch it comes nearest at 1.22 eV, where ε is 3.5 + 28i across c and −2.7 + 21i along c."]}, "run_times": {"this_property": ["r²SCAN single point with independent-particle optics (10 atoms, 676 k-points, 338-point k-mesh for the optics, 168 bands, k·p interpolation between the k-points, spin-polarised): 3.7 min on 4 vCPUs (AMD EPYC)."]}}